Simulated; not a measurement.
{"formula": "Na3MnCr3Se8", "space_group": "R-3m", "property": "electric field gradients and quadrupole couplings", "method": {"name": "r²SCAN", "program": "dft", "known_error": "In our tests on 74 crystals, none a known magnet or with a U, 83 quadrupole couplings lay typically 10% from the measured ones, but small ones can be far off, and in four salts with nearly degenerate d orbitals Fe's Mössbauer splittings were mostly 1.6 to 3 times too large."}, "notes": ["The gradients are for atoms at rest. Vzz is the tensor's principal value of largest size. A coupling is the size of eQVzz/h, for the isotope's tabulated quadrupole moment Q (Stone, IAEA, INDC(NDS)-0833, 2021). A site's number counts its element's sites in the structure's order.", "The gradients are those of the magnetic state, whose order, uneven filling of the orbitals or slight distortion can give a site a gradient or an asymmetry that the structure's symmetry forbids. Where it makes a site's atoms differ, the largest is given. An NQR line leaves out the hyperfine field of that order, which would split it.", "The remaining notes are on the crystal's structure and ground state.", "r²SCAN can choose the wrong magnetic order, or give one to a crystal that really has none."], "caution": "The crystal's structure or ground state is in some doubt; see the notes after the results.", "values": {"sites": {"Na": {"Vzz_1e21_V_per_m2": -0.38, "asymmetry": 0.03, "Vzz_axis": "along c", "isotope": "23Na", "quadrupole_coupling_size_MHz": 0.967, "highest_NQR_line_MHz": 0.484}, "Mn": {"Vzz_1e21_V_per_m2": 0.86, "asymmetry": 0.0, "isotope": "55Mn", "quadrupole_coupling_size_MHz": 6.89, "highest_NQR_line_MHz": 2.07}, "Cr": {"Vzz_1e21_V_per_m2": 0.83, "asymmetry": 0.02, "isotope": "53Cr", "quadrupole_coupling_size_MHz": 2.99, "highest_NQR_line_MHz": 1.5}, "Se1": {"Vzz_1e21_V_per_m2": -1.78, "asymmetry": 0.0}, "Se2": {"Vzz_1e21_V_per_m2": 10.2, "asymmetry": 0.31}}}, "structure": {"cell": {"a": 7.417, "c": 20.598}, "sites": [["Na", "9d", 0.5, 0, 0.5], ["Mn", "3a", 0, 0, 0], ["Cr", "9e", 0.5, 0, 0], ["Se", "6c", 0, 0, 0.2657], ["Se", "18h", 0.1656, 0.8344, 0.0663]], "relaxed_in": "r²SCAN", "starting_structure": "a calculated one from the Alexandria database"}, "ground_state": {"method": "r²SCAN", "program": "dft", "energy_above_hull_meV_per_atom": 0, "magnetic_order": "ferromagnetic", "kind_of_order_is_decided_in_this_method": false}, "notes_on_the_results": {"notes": ["Among the atoms of Na, Vzz lies along 3 different directions.", "The remaining notes are on the crystal's structure and ground state.", "The magnetic order is undecided, since the lowest states are too close to rank with confidence.", "The gap depends on the order: in r²SCAN and on the same k-points, another state, with opposed spins and no net moment, has a gap of 0.35 eV.", "Calculated moments can open a gap as narrow as this crystal's in one that is really a metal, as r²SCAN's do in TaSe₂, though a real gap may also be wider."]}, "run_times": {"this_property": ["r²SCAN single point with electric field gradients, 2 runs (15 atoms, spin-polarised): 2.0 min (320 k-points) and 2.3 min (700 k-points) on 16 vCPUs (Intel Xeon)."]}}